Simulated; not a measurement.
{"formula": "Fe2Co3Pt4", "space_group": "C2/m", "property": "orbital make-up of the electronic states", "method": {"name": "r²SCAN, with Löwdin's projections of the states", "program": "our DFT code", "known_error": "In our tests on 61 crystals, our DFT code and VASP agreed within 0.05 eV on a centre and 1 point on a share nine times in ten, but another choice of orbitals often changes a share by 10 to 60% of itself, and typically moves a centre by 0.1 eV, or by 0.3 for an early metal's d and 0.7 for a metal's p."}, "notes": ["Our DFT code projects the states on free atoms' orbitals, made orthogonal by Löwdin's method, and our own script averages over energy, so counts and shares are approximate.", "A shell's centre is the mean energy of the middle 80% of its filled states, over all its element's atoms, and its marks are the means around their 10% and 90% points. Its count includes its share of the bonds, so a formally empty shell has one too.", "Energies are from the Fermi level, and states are counted down to −12 eV. A shell may have gaps between its marks, so its centre is a mean and needn't be a level. Weight in a distant band can pull a mark far out, and the centre too.", "Densities of states are of both spins, and are converged to about 5%, except beside narrow peaks and in dips. Those at the Fermi level are averaged over about 0.1 eV, so beside a steep edge they take in its tail.", "The rest of the states lies in shells that aren't named, such as most elements' outer s, or in no orbital, as between the atoms. Most metals' empty p shells aren't projected on, so their neighbours' counts and shares take in part of that weight.", "These states are calculated without spin–orbit coupling, which would split Pt 5d.", "The remaining notes are on the crystal's structure and ground state.", "r²SCAN puts the magnetic metals Cr, Fe and Co too low in energy beside many of their compounds, so one that has been made can seem unstable, most of all where that element is among its competing phases.", "r²SCAN can give a metal moments that are too large, or that the real one lacks, and can choose the wrong order."], "values": {"filled_shells": {"Fe 3d": {"electrons_per_atom": 6.5, "centre_eV": -3.57, "lower_mark_eV": -5.7, "upper_mark_eV": -1.1}, "Co 3d": {"electrons_per_atom": 7.7, "centre_eV": -2.67, "lower_mark_eV": -5.1, "upper_mark_eV": -0.8}, "Pt 5d": {"electrons_per_atom": 9.0, "centre_eV": -3.86, "lower_mark_eV": -6.1, "upper_mark_eV": -1.3}}, "states_at_the_fermi_level_per_eV_per_atom": 0.56, "mean_states_per_eV_per_atom_in_ranges_from_the_fermi_level": {"−1.5 to 0 eV": 1.05, "−0.3 to 0 eV": 0.51, "0 to 0.3 eV": 0.5, "0 to 1.5 eV": 0.97}, "shares_at_the_fermi_level_percent": {"Co 3d": 40, "Fe 3d": 22, "Pt 5d": 22, "the rest": 17}, "states_at_the_fermi_level_per_eV_per_atom_of_its_element": {"Fe 3d": 0.55, "Co 3d": 0.66, "Pt 5d": 0.27}}, "structure": {"cell": {"a": 8.406, "b": 3.85, "c": 7.904, "beta": 109.27}, "sites": [["Fe", "4i", 0.3226, 0, 0.7677], ["Co", "2a", 0, 0, 0], ["Co", "4i", 0.3439, 0, 0.4462], ["Pt", "4i", 0.0171, 0, 0.3365], ["Pt", "4i", 0.3369, 0, 0.1121]], "relaxed_in": "r²SCAN", "starting_structure": "a calculated one from the Alexandria database"}, "ground_state": {"method": "r²SCAN", "program": "our DFT code", "energy_above_hull_meV_per_atom": 48, "magnetic_order": "ferromagnetic"}, "notes_on_the_results": {"notes": ["Within 1.5 eV of the Fermi level the density of states, per eV and atom and averaged over about 0.1 eV, is highest (1.79) at −1.35 eV. Within 1.5 eV of the Fermi level it is lowest (0.47) at +0.15 eV."]}, "run_times": {"this_property": ["Our DFT code, r²SCAN single point with density of states (9 atoms, 10×10×10 k-mesh, 19×19×19 k-mesh for the density of states, spin-polarised): 8.0 min on 16 vCPUs (AMD EPYC)."]}}